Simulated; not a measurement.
{"formula": "FeSi4As4", "space_group": "P1", "property": "Mössbauer parameters", "of": {"nucleus": "57Fe"}, "method": {"name": "r²SCAN", "program": "dft", "known_error": "In our tests its isomer shifts missed 37 measured ones by 0.07 mm/s on average, and its splittings were typically a quarter off, but far more in FeSi, FeP and FeSe and where d orbitals are nearly degenerate."}, "notes": ["The parameters are for atoms at rest. Velocities are for the γ ray of 14.41 keV. The splitting has the sign of eQVzz, for the excited level's tabulated quadrupole moment Q of +160 mb (Stone, IAEA, INDC(NDS)-0833, 2021).", "The isomer shift is against α-iron, at room temperature, from the density at the nucleus by a straight line that is fitted to the measured shifts of 37 sites.", "The remaining notes are on the crystal's structure and ground state.", "r²SCAN puts the magnetic metals Cr, Fe and Co too low in energy beside many of their compounds, so one that has been made can seem unstable, most of all where that element is among its competing phases.", "The gap in r²SCAN is typically 20 to 30% too narrow, by our tests."], "values": {"sites": {"Fe": {"isomer_shift_mm_per_s": 0.2, "quadrupole_splitting_mm_per_s": 0.44, "Vzz_1e21_V_per_m2": 2.61, "asymmetry": 0.39, "Vzz_axis": "along b"}}}, "structure": {"cell": {"a": 5.073, "b": 5.781, "c": 6.3, "alpha": 85.16, "beta": 68.42, "gamma": 70.17}, "sites": [["Fe", "1a", 0, 0, 0], ["Si", "1a", 0.2402, 0.3536, 0.4351], ["Si", "1a", 0.3345, 0.6206, 0.8926], ["Si", "1a", 0.6936, 0.7943, 0.2132], ["Si", "1a", 0.8551, 0.98, 0.7082], ["As", "1a", 0.1617, 0.0223, 0.3142], ["As", "1a", 0.3335, 0.2321, 0.7744], ["As", "1a", 0.6372, 0.4163, 0.1194], ["As", "1a", 0.7621, 0.6573, 0.5694]], "relaxed_in": "r²SCAN", "starting_structure": "a calculated one from the Alexandria database"}, "ground_state": {"method": "r²SCAN", "program": "dft", "energy_above_hull_meV_per_atom": 82, "magnetic_order": "none"}, "notes_on_the_results": {"notes": ["By Löwdin's projections, Fe's d orbitals hold 7.15 electrons, and dxy + dx²−y² − (dxz + dyz)/2 − dz² is +0.13, with z along the axis of Vzz. These counts move charge from anions to cations, so they compare only between sites with like neighbours, and to about 0.03 electron. A positive imbalance makes Vzz more positive, but uneven p orbitals, which aren't counted, often outweigh it."]}, "run_times": {"this_property": ["r²SCAN single point with electric field gradients (9 atoms, 280 k-points): 13 s on 16 vCPUs (AMD EPYC).", "r²SCAN single point (9 atoms, 280 k-points): 17 s on 16 vCPUs (AMD EPYC).", "Together these used 8.0 vCPU-minutes."]}}